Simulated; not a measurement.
{"formula": "SrMnAsF", "space_group": "P4/nmm", "property": "band gap and magnetic moments under pressure", "method": {"name": "r²SCAN, from cells of slightly less and more volume with the shape and atoms relaxed, at 0 K", "program": "dft", "known_error": "In our tests of r²SCAN on nine mostly stiff crystals without moments, the gap's dE/d ln V was on average 1.0 eV from the measured one and its dE/dP 7 meV per GPa, though a soft crystal's error per GPa can be many times that, and those tests say nothing of a magnet's slopes."}, "notes": ["The remaining notes are on the crystal's structure and ground state.", "r²SCAN can choose the wrong magnetic order, or give one to a crystal that really has none."], "caution": "The crystal's structure or ground state is in some doubt; see the notes after the results.", "structure": {"origin_choice": 2, "cell": {"a": 4.129, "c": 9.104}, "sites": [["Sr", "2c", 0.25, 0.25, 0.3485], ["Mn", "2a", 0.75, 0.25, 0], ["As", "2c", 0.25, 0.25, 0.835], ["F", "2b", 0.75, 0.25, 0.5]], "relaxed_in": "r²SCAN", "starting_structure": "a calculated one from the Open Quantum Materials Database"}, "values": {"gap_slope_with_pressure_meV_per_GPa": -21.9, "gap_slope_with_log_volume_eV": 1.26, "least_direct_gap_slope_with_log_volume_eV": 1.2, "log_moment_slope_with_log_volume": 0.32, "hydrostatic_bulk_modulus_GPa": 57.6}, "ground_state": {"method": "r²SCAN", "program": "dft", "energy_above_hull_meV_per_atom": 0, "band_gap_eV": 1.09, "magnetic_order": "antiferromagnetic"}, "notes_on_the_results": {"notes": ["With 2% less and more volume (steps of 0.02 in ln V), and the shape and atoms relaxed, in the same magnetic order, the pressure changes by +1.20 and −1.10 GPa, which is a bulk modulus of 57.6 GPa. Each 1% of volume changes a by 0.29% and c by 0.43%.", "The r²SCAN gap changes by −26 meV when squeezed and by +25 meV when stretched, so dE/d ln V is 1.26 eV and dE/dP is −21.9 meV per GPa.", "The least direct gap changes by −24 meV when squeezed and by +24 meV when stretched, so its dE/d ln V is 1.20 eV and its dE/dP is −20.8 meV per GPa.", "The integral of the spin density's size, which is 1.10 μB per atom, changes by −0.65% when squeezed and by +0.62% when stretched, so d ln m/d ln V is 0.32.", "The remaining notes are on the crystal's structure and ground state.", "Without a U, the gap in r²SCAN of a compound with moments on an open d shell can be several times too narrow."]}, "run_times": {"this_property": ["r²SCAN relaxation in a fixed cell, 5 runs (8 atoms, 256 k-points, spin-polarised): from 10 s (1 step) to 17 s (3 steps) on 16 vCPUs (AMD EPYC), summing to 65 s.", "r²SCAN single point with band energies, 3 runs (8 atoms, 256 k-points, bands at 24 k-points, spin-polarised): 30 to 32 s each on 4 vCPUs (AMD EPYC), summing to 93 s.", "Together these used 24 vCPU-minutes."]}}